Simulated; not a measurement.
{"formula": "Zr5CuPb3", "space_group": "P6_3/mcm", "property": "relaxed structure and formation energy", "method": {"name": "r²SCAN", "program": "our DFT code", "known_error": "On alloys and other crystals with few anions or none in our tests, it missed measured formation enthalpies by 0.05 eV per atom and volumes by 1.5% on average. Its competing phases and elements may have used any of our builds. Put on one zero, their energies agreed within 0.13 meV per atom in nine of ten, but about one magnetic run in fifty ended in another state."}, "notes": ["A learned potential took the relaxation's first steps, and DFT finished it. No distortion of lower symmetry was looked for, except any that an order of spins or orbitals brings, so the crystal may be unstable against one.", "The values with spin–orbit coupling rest on a further run, with no atom moved. All the others leave it out. In our tests on six compounds, our DFT code and VASP differed by 0.01 eV per atom on average in the coupling's effect on the formation energy.", "The hull is built from a list of measured and predicted phases of these elements, in the same method. Most of those were relaxed by a learned potential and then loosely by DFT, which in a few left the potential's cell as it was.", "In our tests the cohesive energies of 22 transition metals missed by 0.4 eV per atom on average, and a compound carries its elements' errors in proportion.", "Without spin–orbit coupling, which lowers free atoms of Tl, Pb, Bi and Po, the cohesive energy is too high.", "The states at the Fermi level are averaged over about 0.1 eV.", "A label such as Zr1 counts that element's sites, in the structure's order.", "The formation energy is relative to ω-Zr (lower in r²SCAN than its usual form), fcc Cu and fcc Pb.", "Our list of phases has no other structure of this formula, so none was compared."], "structure": {"cell": {"a": 8.75, "c": 5.93}, "sites": [["Zr", "4d", "1/3", "2/3", 0], ["Zr", "6g", 0.2565, 0, 0.25], ["Cu", "2b", 0, 0, 0], ["Pb", "6g", 0.6126, 0, 0.25]], "relaxed_in": "r²SCAN", "before_relaxation": {"source": "a calculated one from the Materials Project", "space_group": "P6_3/mcm", "cell": {"a": 8.744, "c": 5.944}, "sites": [["Zr", "4d", "1/3", "2/3", 0], ["Zr", "6g", 0.2561, 0, 0.25], ["Cu", "2b", 0, 0, 0], ["Pb", "6g", 0.6124, 0, 0.25]]}}, "values": {"formation_energy_eV_per_atom": -0.393, "energy_above_hull_meV_per_atom": 0, "cohesive_energy_eV_per_atom": 4.93, "band_gap_eV": 0.0, "states_at_fermi_level_per_eV_per_atom": 0.68, "unenhanced_sommerfeld_coefficient_mJ_per_K2_per_mol_of_atoms": 1.61, "density_g_per_cm3": 9.64, "volume_Å3_per_atom": 21.85, "magnetic_order": "none", "formation_energy_with_spin_orbit_eV_per_atom": -0.404, "band_gap_with_spin_orbit_eV": 0.0, "states_at_fermi_level_with_spin_orbit_per_eV_per_atom": 0.68, "dimensions_of_bonding": 3, "is_polar": false, "nearest_neighbours_Å": {"Zr–Cu": 2.69, "Zr–Zr": 2.97, "Zr–Pb": 2.99}, "neighbours": {"Zr1": "8 Zr (2 at 2.97 and 6 at 3.62 Å) and 6 Pb at 3.09 Å", "Zr2": "2 Cu at 2.69 Å (67° apart), 5 Pb (2 at 2.99, 1 at 3.12 and 2 at 3.18 Å) and 8 Zr (4 at 3.62 and 4 at 3.72 Å)", "Cu": "6 Zr at 2.69 Å and 2 Cu at 2.97 Å", "Pb": "9 Zr at 2.99 to 3.18 Å and 2 Pb at 3.56 Å"}, "shortest_distances_of_other_pairs_Å": {"Cu–Pb": 3.7}, "lowest_mixture_of_other_formulas": [{"formula": "Zr20Pb13", "space_group": "P2/m", "share_of_atoms": 0.604, "formation_energy_eV_per_atom": -0.379, "structure_is_by_analogy": true}, {"formula": "Zr5Pb3", "space_group": "P6_3/mcm", "share_of_atoms": 0.255, "formation_energy_eV_per_atom": -0.376, "structure_is_from": "the Materials Project"}, {"formula": "Zr14Cu51", "space_group": "P-6", "share_of_atoms": 0.142, "formation_energy_eV_per_atom": -0.176, "structure_is_from": "the Materials Project"}], "energy_above_that_mixture_meV_per_atom": -43}, "notes_on_the_results": {"notes": ["The relaxed crystal is itself among the listed phases, one from the Materials Project, and the Materials Project or the COD lists a sample in its space group.", "No lower state came from starting with parallel or opposed spins."]}, "run_times": {"relaxation_and_ground_state": ["Our DFT code, r²SCAN single point (18 atoms, 36 k-points, spin-polarised): 34 s on 4 vCPUs (AMD EPYC).", "Our DFT code, r²SCAN relaxation (18 atoms, 175 k-points, 4 steps): 14 s on 16 vCPUs (AMD EPYC).", "Our DFT code, r²SCAN single point, 6 runs (18 atoms, 96 k-points, light settings): from 17 s to 42 s (spin-polarised) on 4 vCPUs (AMD EPYC), summing to 3.2 min.", "Our DFT code, r²SCAN single point, 4 runs: from 12 s (18 atoms, 96 k-points, spin-polarised, light settings) to 51 s (36 atoms, 48 k-points, spin-polarised, light settings) on 16 vCPUs (AMD EPYC), summing to 1.7 min.", "Our DFT code, r²SCAN relaxation (18 atoms, 324 k-points, 4 steps): 31 s on 16 vCPUs (AMD EPYC).", "Our DFT code, r²SCAN single point with band energies (18 atoms, 175 k-points, bands at 78 k-points): 17 s on 16 vCPUs (AMD EPYC).", "Our DFT code, r²SCAN single point with density of states (18 atoms, 80 k-points, 640-point k-mesh for the density of states): 13 s on 16 vCPUs (AMD EPYC).", "Our DFT code, r²SCAN+SOC single point with density of states (18 atoms, 80 k-points, 640-point k-mesh for the density of states): 43 s on 16 vCPUs (AMD EPYC).", "Together these used 74 vCPU-minutes."]}}